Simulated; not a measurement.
{"formula": "Ba5Nb4O15", "space_group": "P-3m1", "property": "barrier to an ion's migration", "of": {"ion": "Ba", "charge": 2, "mechanism": "vacancy", "path": "the easiest"}, "method": {"name": "HSE06 in a supercell, on paths from nudged elastic bands in the learned potential PET-MAD", "program": "The DFT code, with UPET 0.3.1 and ASE 3.30 for the paths", "known_error": "In our tests on 21 barriers of charged defects in insulators, nearly all of them vacancies, HSE06 missed the measured one by 0.16 eV on average and was too low in 17, where r²SCAN missed by 0.13 eV."}, "notes": ["The barrier is the least energy, above the lowest form of one isolated vacancy, at which the hops that were found join into an endless path. The energy to make the vacancy, its binding to other defects, and zero-point motion are left out.", "The supercell has 72 atoms and repeats every 10.1 Å, with the crystal's lattice held. The vacancy is made by removing Ba²⁺, against a uniform background charge, so no polaron goes with it. The lattice is r²SCAN's, and HSE06's own could give another barrier. The potential has no notion of charge, so its own energies may be those of another charge.", "The potential's own values come from structures that the learned potential PET-MAD relaxed and DFT didn't. The potential was trained on r²SCAN, and has no notion of charge.", "HSE06 samples the supercell's whole zone with one special k-point.", "An element's sites are numbered in the order in which the structure lists them.", "Fixed settings of the search for hops, unless a run says otherwise: BFGS relaxes the defect's forms to 0.015 eV/Å or for 150 steps, whichever comes first. A band starts with 5 to 9 images between its ends, and has springs of 1 eV/Å² and the improved tangent. FIRE moves it to 0.3 eV/Å or for 25 steps, and then, with its top image climbing and looser limits for the others, to 0.04 eV/Å or for 80 steps. A band that passes a resting place is split there. A top image that hasn't settled is then moved on its own, by BFGS. A hop is given up if its ends relax to other places, if over 0.12 eV/Å is left on its top image, or if an atom jumps over 2.2 Å between images. In a larger cell BFGS relaxes each form and saddle to 0.01 eV/Å or for 110 steps, with a saddle kept from moving along its band. Any band still running 120 minutes into the search is stopped, and so is any relaxation at 180 minutes.", "Fixed settings of DFT's correction of a hop: it takes up to 10 quasi-Newton steps, which start from the potential's force constants and move no atom over 0.2 Å. They end once the next is predicted to change the energy by under 0.02 eV, or 0.06 after the last that is allowed, and that change is added. A saddle whose first forces reach 0.15 eV/Å (rms) is also tested by a step off it, if any step is left. HSE06 takes its own such steps after the semilocal functional's, from that one's geometry and force constants wherever it has settled the cell.", "The remaining notes are on the crystal's structure and ground state.", "In a wide-gap oxide of Ti, V, Nb, Ta, Mo or W, the gap in r²SCAN is typically 0 to 15% below the measured edge of absorption, by our tests."], "caution": "Some of these results are doubtful; see the notes after them.", "structure": {"cell": {"a": 5.812, "c": 11.82}, "sites": [["Ba", "1a", 0, 0, 0], ["Ba", "2d", "1/3", "2/3", 0.2084], ["Ba", "2d", "1/3", "2/3", 0.5708], ["Nb", "2c", 0, 0, 0.3169], ["Nb", "2d", "1/3", "2/3", 0.8949], ["O", "3e", 0.5, 0, 0], ["O", "6i", 0.1634, 0.8366, 0.387], ["O", "6i", 0.1697, 0.8303, 0.8082]], "relaxed_in": "r²SCAN", "starting_structure": "a measured one from the Crystallography Open Database"}, "values": {"barrier_eV": 0.92, "path_crosses_the_crystal": "in the ab plane", "hops_calculated_in_DFT": [{"between": "Ba3 and Ba3", "length_Å": 3.75, "saddle_above_the_lowest_form_eV": 0.92}], "energy_above_the_lowest_form_eV": {"Ba3": 0.0, "Ba1": 0.49, "Ba2": 0.64}, "neighbours_of_the_moving_ion": {"at_the_limiting_saddle": "4 O at 2.48 Å", "nearest_other_atom_there": "O at 3.56 Å", "nearest_O_there_had_they_not_moved": "2.16 Å", "nearest_O_when_it_is_on_its_lattice_site": "9 at 2.76 to 2.95 Å"}, "by_the_learned_potential_alone": {"barrier_without_size_correction_eV": 1.12, "energies_along_the_limiting_hop_without_size_correction_eV": [0.0, 0.26, 0.79, 1.12, 0.77, 0.26, 0.02], "limiting_hop_bows_by_Å": 0.0}}, "ground_state": {"method": "r²SCAN", "program": "dft", "energy_above_hull_meV_per_atom": 0, "magnetic_order": "none"}, "notes_on_the_results": {"notes": ["As the potential relaxes it in this supercell, without DFT, the vacancy is lowest at Ba3. It is 0.12 eV higher at Ba1 and 0.27 eV higher at Ba2.", "The barrier isn't corrected for the strain between the defect and its periodic copies, which is often worth 0.1 eV. The potential's correction, from a cell of 216 atoms (15.5 Å), wasn't applied, since the potential is too far from HSE06 here. By a sum over point charges, the charge's interaction with its copies makes the barrier too high by about 0.9 eV divided by the static permittivity, which wasn't calculated.", "For comparison, r²SCAN by the DFT code puts the limiting saddle 1.13 eV above the same form of the vacancy, in the same supercell, where HSE06 has 0.92. The semilocal functional's forces were already small for the vacancy and the saddle, which it left as the potential had relaxed them.", "On the vacancy as the potential had relaxed it, HSE06 found forces of 0.30 eV/Å (rms), and took 1 step, which moved atoms by up to 0.10 Å. On the saddle as the potential had relaxed it, HSE06 found forces of 0.29 eV/Å (rms), and took 1 step, which moved atoms by up to 0.04 Å.", "HSE06's barrier was sought only for the easiest path. In the semilocal functional, the easiest path takes 1.13 eV, and joining hops into one network in all three directions takes 4.55 eV, by a calculation that rests partly on structures which only the potential relaxed.", "In the supercell the potential has 1.12 eV for the saddle that limits its own easiest path, and on the same structures, with no atom moved, a second potential, PET-OMat, has 1.46 eV.", "The search follows a limited number of forms and hops, and can miss a lower path. Of 9 candidate hops, 4 were followed to a saddle."]}, "run_times": {"this_property": ["HSE06 single point, 10 runs: from 13 s (24 atoms, 9 k-points) to 49 s (71 atoms, 1 k-point, charged cell) on 16 vCPUs, summing to 6.2 min.", "r²SCAN single point, 5 runs: from 6 s (24 atoms, 9 k-points) to 20 s (71 atoms, 1 k-point, charged cell) on 4 vCPUs (AMD EPYC), summing to 78 s.", "The learned potential PET-MAD, relaxations and nudged elastic bands for a vacancy's hops (71 atoms, at least 4 paths, minima and saddles relaxed again with 215 atoms): 6.6 min on 16 vCPUs (AMD EPYC).", "The learned potential PET-MAD, finite-difference Hessian to precondition DFT's steps, 4 runs (71 atoms): 62 to 72 s each on 4 vCPUs (AMD EPYC), summing to 4.6 min.", "Together these used 3.8 vCPU-hours."]}}